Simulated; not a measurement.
{"formula": "C20H14BrClN2O2", "space_group": "P-1", "property": "effective masses", "method": {"name": "r²SCAN+rVV10 without spin–orbit coupling or phonons, as the bare bands' conductivity masses, averaged over each edge's carriers at 300 K", "program": "The DFT code and BoltzTraP2 26.3.1"}, "notes": ["A carrier's mass is the harmonic mean over directions.", "The distance to the next band is the least at one k-point, among the states within 0.1 eV of the edge.", "A density-of-states mass gives the effective density of states at 300 K, and can lie under the conductivity mass where a band isn't parabolic.", "Values are capped at 50 mₑ. A heavier mass is only rough, and the interpolation's noise can make it far too light.", "Coordinates of k are in the reciprocal axes of the conventional cell.", "The remaining notes are on the crystal's structure and ground state.", "In a crystal of molecules, the gap in r²SCAN+rVV10 was typically 35 to 45% narrower than by G₀W₀ in our tests."], "structure": {"cell": {"a": 6.956, "b": 10.578, "c": 12.291, "alpha": 71.08, "beta": 83.63, "gamma": 86.1}, "sites": [["C", "2i", 0.0672, 0.2451, 0.2436], ["C", "2i", 0.0688, 0.3705, 0.1598], ["C", "2i", 0.1388, 0.6781, 0.2344], ["C", "2i", 0.1541, 0.6636, 0.3489], ["C", "2i", 0.1538, 0.8047, 0.1531], ["C", "2i", 0.1818, 0.9156, 0.1843], ["C", "2i", 0.1846, 0.7732, 0.3837], ["C", "2i", 0.1982, 0.9026, 0.3003], ["C", "2i", 0.2229, 0.0207, 0.3335], ["C", "2i", 0.2262, 0.1562, 0.2459], ["C", "2i", 0.2265, 0.4078, 0.0779], ["C", "2i", 0.2807, 0.0751, 0.5966], ["C", "2i", 0.3062, 0.1919, 0.635], ["C", "2i", 0.3144, 0.3243, 0.562], ["C", "2i", 0.3233, 0.1651, 0.7527], ["C", "2i", 0.3436, 0.4266, 0.6051], ["C", "2i", 0.3563, 0.2659, 0.7967], ["C", "2i", 0.3695, 0.3958, 0.7213], ["C", "2i", 0.3862, 0.1948, 0.1647], ["C", "2i", 0.3854, 0.3199, 0.0807], ["H", "2i", 0.056, 0.562, 0.8422], ["H", "2i", 0.059, 0.7857, 0.6955], ["H", "2i", 0.1152, 0.5921, 0.2088], ["H", "2i", 0.1386, 0.5665, 0.4142], ["H", "2i", 0.1896, 1.0134, 0.1197], ["H", "2i", 0.2198, 0.8397, 0.5054], ["H", "2i", 0.2259, 0.5054, 0.0124], ["H", "2i", 0.2681, 0.1963, 0.4237], ["H", "2i", 0.3, 0.3508, 0.4702], ["H", "2i", 0.3109, 0.063, 0.8095], ["H", "2i", 0.3485, 0.5296, 0.5502], ["H", "2i", 0.3729, 0.2442, 0.8876], ["H", "2i", 0.5115, 0.1275, 0.1686], ["H", "2i", 0.5097, 0.3486, 0.0177], ["O", "2i", 0.1971, 0.7508, 0.4965], ["O", "2i", 0.2768, 0.9603, 0.663], ["N", "2i", 0.2379, 0.9998, 0.4423], ["N", "2i", 0.2619, 0.1026, 0.481], ["Br", "2i", 0.1262, 0.8237, 0.9961], ["Cl", "2i", 0.4283, 0.5233, 0.7705]], "relaxed_in": "r²SCAN+rVV10", "starting_structure": "a measured one from the Crystallography Open Database"}, "values": {"electron_mass_mₑ": 46, "electron_masses_by_direction_mₑ": {"at 13° from [1−10]": 33, "at 21° from a": 40, "at 14° from the normal to the ab plane": "over 50"}, "electron_density_of_states_mass_mₑ": 13, "effective_density_of_conduction_states_at_300_K_per_cm3": 1.2e+21, "conduction_bottom_at": "zone-boundary point k = (0.5, 0, 0)", "distance_to_the_next_conduction_band_eV": 0.0, "hole_mass_mₑ": 32, "hole_masses_by_direction_mₑ": {"along a": 11, "at 12° from [011]": "over 50", "at 18° from [01−1]": "over 50"}, "hole_density_of_states_mass_mₑ": 11, "effective_density_of_valence_states_at_300_K_per_cm3": 9.2e+20, "valence_top_at": "zone-boundary point k = (0, 0.5, 0)", "distance_to_the_next_valence_band_eV": 0.01}, "ground_state": {"method": "r²SCAN+rVV10", "program": "dft", "energy_above_hull_meV_per_atom": 299, "magnetic_order": "none"}, "notes_on_the_results": {"notes": ["Electrons, whose edge lies at the zone-boundary point k = (0.5, 0, 0): 33.3 mₑ at 13° from [1−10], 39.6 at 21° from a and 96 at 14° from the normal to the ab plane, with a harmonic mean of 45.7. Their density-of-states mass, with all bands and valleys, is 12.9 mₑ. At the edge's own wavevector, the next band lies 0.08 eV higher. Among the states within 0.1 eV of the edge, that vertical distance falls to zero.", "Holes, whose edge lies at the zone-boundary point k = (0, 0.5, 0): 11.4 mₑ along a, 170 at 12° from [011] and 690 at 18° from [01−1], with a harmonic mean of 31.7. Their density-of-states mass, with all bands and valleys, is 11.0 mₑ. At the edge's own wavevector, the next band lies 0.15 eV lower. Among the states within 0.1 eV of the edge, that vertical distance falls to about 0.01 eV.", "The remaining notes are on the crystal's structure and ground state.", "Its volume ends 7% smaller than in the measured structure from which it began. The calculation leaves out thermal and zero-point expansion."], "on_the_method": {"known_error": "We have no test on crystals of molecules or on bands as narrow as its electrons' and holes', whose masses depend strongly on the functional, and whose real carriers often hop as small polarons."}}, "run_times": {"this_property": ["r²SCAN+rVV10 single point with band energies, 4 runs (80 atoms, 12 k-points): from 35 s (bands at 37 k-points) to 3.0 min (bands at 320 k-points) on 16 vCPUs (Intel Xeon), summing to 6.7 min.", "BoltzTraP2, band interpolation and Boltzmann transport (80 atoms, 4 bands, 105 irreducible k-points): 2 s on 4 vCPUs (AMD EPYC).", "Together these used 1.8 vCPU-hours."]}}